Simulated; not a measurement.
{"fragment": "F", "formula": "F", "covered_by": "O*, 7 in the cell, or 6.2 a nm²", "face": "Mo(110)", "about": "Part of a network of reactions for the thermal atomic layer deposition of Mo on itself. The slab was cut from the crystal at rev-vdW-DF2's lattice (a = 3.149 Å), and is 6.7 Å thick, with its lowest 50% of atoms held. In rev-vdW-DF2's tests of this slab with Cl, CO and an adatom, a finer k-mesh than the energies' moved an energy of adsorption by up to 0.03 eV (1.5%), a wider cell (where the site was the same) by 0.02 eV (0.8%), and more held layers by 0.02 eV (0.9%), where the percentages are of those energies' mean size. ", "method": "Plane-wave PAW DFT in our DFT code. rev-vdW-DF2 made the structures and vibrations, from starts that learned potentials proposed, and r²SCAN+rVV10, optB88-vdW and RPBE are single points on those structures. optB88-vdW is close kin to rev-vdW-DF2, so their agreement shows little. RPBE has no dispersion, so it binds large fragments too weakly, to the slab and to each other. A star marks what is adsorbed. Energies are electronic, with no zero-point energy unless they say so. PET-MAD ran with D3 dispersion. The slab is Mo64, with its lowest 32 atoms held, in a cell of 1.12 nm² by 22.5 Å, with a dipole correction. Its k-mesh is 2×2 shifted for structures and 3×3 for energies, which are extrapolated from a Gaussian smearing of 0.2 eV. Each energy had a search for lower electronic states. rev-vdW-DF2's also tested for a magnet, and the other methods have spin only where it found one. In a bond or a structure the slab's atoms are marked (s) and the layer's (l), and z is from the slab's highest atom under the layer alone. Atoms count as bonded within 1.22 times the sum of their covalent radii plus 0.1 Å, and hollows of different stacking aren't told apart. Wavenumbers are with the slab held still, so by the reduced mass the stretch of a bond to one of its atoms is too low, by up to about half where that atom is much the lighter. The layer is held still too, so the stretch of a heavy atom's bond to one of its light atoms can be several times too low. The layer's copies are spectators, and whatever the equation names is added to them. Every structure has that same count, which stay whole on the slab but are arranged anew, and its energy is taken against the layer alone, as its own search arranged it, which needn't be the lowest way. What is added can squeeze the spectators into the rest of a small cell, which can cost more than on a wide face at this coverage. Only a metal atom that is added, bare or in a complex, may bond to spectators, and not if one of its ligands is their like. Any other bond to one counts as another species, and so as another step. Whether such a layer would form, or last at a process's temperature, isn't tested here.", "the_layer_alone_in_rev-vdW-DF2": {"copies_by_their_bonds": {"O to 3 Mo": 7}}, "known_errors": ["Against 9 binding energies of H, O and small molecules on Ru, Rh and Ir, derived from measurements, the mean absolute error was 0.33 eV (29% of the mean size) in rev-vdW-DF2, 0.49 (43%) in r²SCAN+rVV10, 0.33 (29%) in optB88-vdW and 0.29 (25%) in RPBE. In rev-vdW-DF2, all of them were too strong. RPBE's error is mostly that of NH₃ and two alkanes, which it binds too weakly or not at all. In rev-vdW-DF2, 7 differences between them of over 0.2 eV (0.61 on average) were 25% off, and 100% had the right sign. So rev-vdW-DF2 missed our pass mark (0.2 eV and 25%, with differences under 50% off and 85% right in sign). Trends between faces are barely tested. No measured case had a halogen, a precursor or a large ligand, or was on Mo or a compound.", "That check is of clean faces. Among spectators only two values were checked, water's binding among O on Ru and CO's barrier to burning among O on Rh (with 0.44 of a layer, against the measured 0.5), and the mean absolute error was 0.18 eV (20% of the mean size) in rev-vdW-DF2, 0.33 (37%) in r²SCAN+rVV10, 0.18 (21%) in optB88-vdW and 0.27 (30%) in RPBE. These are too few for a pass.", "A lower arrangement may exist. A fragment that is no step's reactant has seldom had such a start.", "Of 161 random states and tops on covered faces, a search twice as long from another seed found one lower by over 0.1 eV for 29 (18%), by 1.12 eV at most, and only a higher one for 25. It found one for 1 of the 2 that had none.", "In 14 random cases with no spin in the narrower cells, VASP's r²SCAN+rVV10 gave the saddles' heights over their two ends within 0.008 eV of this program's on average (1.0% of their mean size), and 0.04 eV at worst."], "search": "The learned potential PET-MAD relaxed 72 starts, and then 48 changes to the lowest. Another learned potential relaxed the lowest again. DFT relaxed 5 of the proposed structures.", "reaction": "F(g) → F*", "its_energy_eV": {"covered": {"rev-vdW-DF2": -5.19, "r²SCAN+rVV10": -5.18, "optB88-vdW": -5.16, "RPBE": -4.55, "range": "0.64 eV, 13% of their mean size (0.03 eV without RPBE)", "signs": "agree"}, "clean": {"rev-vdW-DF2": -5.18, "r²SCAN+rVV10": -5.14, "optB88-vdW": -5.18, "RPBE": -4.61}}, "rise_from_the_clean_face_eV": {"rev-vdW-DF2": -0.01, "r²SCAN+rVV10": -0.04, "optB88-vdW": 0.02, "RPBE": 0.06, "range": "0.10 eV, of values near zero (0.06 eV without RPBE)", "signs": "differ, but only by RPBE's"}, "in_rev-vdW-DF2": {"bonded": "F to 3 Mo", "bonded_on_the_clean_face": "F to 3 Mo", "bonds_to_the_slab_Å": {"F1–Mo(s)": [2.13, 2.25, 2.35]}, "bader_charge_e": -0.7, "work_function_eV": {"the_layer_alone": 5.21, "with_it": 5.33}, "wavenumbers_cm-1": "141 265 381", "to_the_nearest_spectators_Å": ["F1–O(l) 2.65", "F1–O(l) 2.80", "F1–O(l) 5.12"], "structure_Å": "F1 0.00 0.00 1.42; Mo(s) -1.43 -0.92 -0.04; Mo(s) 0.20 1.77 -0.11; Mo(s) 1.30 -0.94 0.02; O(l) 2.63 0.14 1.12; O(l) -2.78 0.10 1.12; O(l) -0.96 -5.02 1.13"}, "run_times": ["a search for a fragment's layers with the learned potential PET-MAD (89 atoms): 1,288 s on 16 vCPUs (AMD EPYC).", "anneals by molecular dynamics, and relaxations with a learned potential, and not DFT (71 atoms): 128 s on one shared H100.", "relaxations with a learned potential, and not DFT, 2 runs (71 to 72 atoms): 1 s each on one shared H100.", "rev-vdW-DF2 relaxation of a slab in our DFT code, 9 runs (71 to 72 atoms): 40 to 99 s each on 16 vCPUs (AMD EPYC, Intel Xeon).", "rev-vdW-DF2 single point on a slab in our DFT code, with a search for lower electronic states, 3 runs (71 to 72 atoms): 17 to 366 s each on 16 vCPUs (AMD EPYC).", "a search for a fragment's poses with the learned potential PET-MAD (65 atoms): 41 s on 16 vCPUs (AMD EPYC).", "a search for a fragment's poses among spectators with the learned potential PET-MAD (72 atoms): 170 s on 16 vCPUs (AMD EPYC).", "r²SCAN+rVV10 single point on a slab in our DFT code, with a search for lower electronic states, 2 runs (71 to 72 atoms): 104 to 121 s each on 16 vCPUs (AMD EPYC).", "optB88-vdW single point on a slab in our DFT code, with a search for lower electronic states, 2 runs (71 to 72 atoms): 49 to 155 s each on 16 vCPUs (AMD EPYC, Intel Xeon).", "RPBE single point on a slab in our DFT code, with a search for lower electronic states, 2 runs (71 to 72 atoms): 34 to 57 s each on 16 vCPUs (AMD EPYC, Intel Xeon).", "rev-vdW-DF2 force constants of an adsorbate by finite differences in our DFT code (72 atoms): 90 s on 16 vCPUs (AMD EPYC)."]}